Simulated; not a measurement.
{"formula": "Cs2KMoF6", "space_group": "Fm-3m", "property": "electric field gradients and quadrupole couplings", "method": {"name": "r²SCAN+U (U = 2.7 eV on Mo)", "program": "dft", "known_error": "In our tests on 74 crystals, none a known magnet or with a U, 83 quadrupole couplings lay typically 10% from the measured ones, but small ones can be far off, and in four salts with nearly degenerate d orbitals Fe's Mössbauer splittings were mostly 1.6 to 3 times too large."}, "notes": ["The gradients are for atoms at rest. Vzz is the tensor's principal value of largest size.", "The gradients are those of the magnetic state, whose order, uneven filling of the orbitals or slight distortion can give a site a gradient or an asymmetry that the structure's symmetry forbids. Where it makes a site's atoms differ, the largest is given.", "The remaining notes are on the crystal's structure and ground state.", "The gap in r²SCAN+U may be too narrow, but a U on Mo or W can also open a gap in a crystal that is really a metal.", "r²SCAN+U can choose the wrong magnetic order, or give one to a crystal that really has none."], "caution": "The crystal's structure or ground state is in some doubt; see the notes after the results.", "values": {"sites": {"Cs": {"Vzz_1e21_V_per_m2": 0.0}, "K": {"Vzz_1e21_V_per_m2": 0.0}, "Mo": {"Vzz_1e21_V_per_m2": 0.0}, "F": {"Vzz_1e21_V_per_m2": 6.44, "asymmetry": 0.0, "Vzz_axis": "along ⟨100⟩ (towards a neighbouring Mo)"}}}, "structure": {"cell": {"a": 9.219}, "sites": [["Cs", "8c", 0.25, 0.25, 0.25], ["K", "4a", 0, 0, 0], ["Mo", "4b", 0.5, 0.5, 0.5], ["F", "24e", 0.2758, 0, 0]], "relaxed_in": "r²SCAN+U (U = 2.7 eV on Mo)", "starting_structure": "a calculated one from the Materials Project"}, "ground_state": {"method": "r²SCAN+U", "program": "dft", "energy_above_hull_meV_per_atom": 0, "magnetic_order": "ferromagnetic", "kind_of_order_is_decided_in_this_method": false}, "notes_on_the_results": {"notes": ["Among the atoms of F, Vzz lies along 3 different directions.", "By Löwdin's projections, F's p orbital along the axis of Vzz holds 1.83 electrons, and the two across it 1.91 each on average. These counts move charge from anions to cations, so they compare only between sites with like neighbours, and to about 0.03 electron. In our tests an imbalance of under 0.2 electron followed the gradient poorly.", "The remaining notes are on the crystal's structure and ground state.", "The magnetic order is undecided, since the lowest states are too close to rank with confidence.", "The gap depends on the order: in r²SCAN+U and on the same k-points, another state, with opposed spins and no net moment, has a gap that is 0.09 eV wider."]}, "run_times": {"this_property": ["r²SCAN+U single point with electric field gradients (10 atoms, 6×6×6 k-mesh, spin-polarised): 13 s on 4 vCPUs (AMD EPYC).", "r²SCAN+U single point (10 atoms, 6×6×6 k-mesh, spin-polarised): 16 s on 4 vCPUs (AMD EPYC).", "Together these used 1.9 vCPU-minutes."]}}